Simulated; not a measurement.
{"formula": "MoNiPt6", "space_group": "C2/m", "property": "magnetocrystalline anisotropy and orbital moments", "method": {"name": "r²SCAN with spin–orbit coupling, in the projected form, by second variation, summed by tetrahedra", "program": "dft", "known_error": "On 20 ferromagnetic metals in our tests, given their measured structures and orders, it had the measured easy direction for 16 and the anisotropy constant within a factor of two for 10, but another order can reverse its sign. r²SCAN has no unique form for spins that can tilt. On 60 random magnets with small cells, in the DFT code but with smearing, older PAW data and coarser k-meshes, the spin–orbit part in its multicollinear form, which we trust less, differed from the projected form's by a median of 21%, and had the other sign for 6. In the projected form, second variation came within 10% of self-consistent runs for 56 of the 58 of those that had both."}, "notes": ["With so heavy an element, second variation can be a third off a self-consistent result.", "The anisotropy is for 0 K, and includes the dipolar energy. We haven't tested the orbital moments against measurements.", "An element's sites are numbered as they come in the structure.", "The remaining notes are on the crystal's structure and ground state.", "A non-collinear magnetic order, of which none was calculated, may be lower.", "r²SCAN can give a metal moments that are too large, or that the real one lacks, and can choose the wrong order."], "caution": "The crystal's structure or ground state is in some doubt; see the notes after the results.", "values": {"anisotropy_constant_MJ_per_m3": 1.04, "anisotropy_energy_meV_per_magnetic_atom": 0.77, "easy_axis": "[4 0 −1]", "hard_axis": "b", "direction_is_clear_of_the_k_point_error": true, "spin_magnetisation_T": 0.16, "orbital_moments_μB": {"spins along [4 0 −1]": {"Mo": 0.027, "Ni": 0.049, "Pt1": 0.009, "Pt2": 0.024, "Pt3": 0.006}, "spins along [0.54 0 1]": {"Mo": 0.017, "Ni": 0.023, "Pt1": -0.001, "Pt2": 0.042, "Pt3": 0.01}}}, "structure": {"cell": {"a": 8.775, "b": 3.875, "c": 7.777, "beta": 116.64}, "sites": [["Mo", "2a", 0, 0, 0], ["Ni", "2c", 0, 0, 0.5], ["Pt", "4i", 0.2492, 0, 0.8735], ["Pt", "4i", 0.2531, 0, 0.3778], ["Pt", "4i", 0.4981, 0, 0.753]], "relaxed_in": "r²SCAN", "starting_structure": "a calculated one from the Alexandria database"}, "ground_state": {"method": "r²SCAN", "program": "dft", "energy_above_hull_meV_per_atom": 14, "magnetic_order": "ferromagnetic", "kind_of_order_is_decided_in_this_method": false}, "notes_on_the_results": {"notes": ["Spin–orbit coupling is added to the collinear state by second variation. In r²SCAN the spin moments within atomic spheres are Mo 0.03, Ni 1.05, Pt1 0.07, Pt2 0.15, Pt3 0.06 μB.", "The easiest direction is [4 0 −1]. Spins along [0.54 0 1] cost 0.77 meV per magnetic atom more, and along b, the hardest, 1.14. The barrier between the first two is K = 1.04 MJ/m³, to within about 0.14 from the k-points and how they are summed.", "In meV per magnetic atom, the energy along [0.54 0 1] less that along [4 0 −1] is made of +0.96 from spin–orbit coupling in second variation with smearing, −0.19 from removing the smearing and +0.00 from the dipolar fields between the atoms (without a sample's shape). Half the change in each element's spin–orbit energy is Mo +0.10, Ni +0.48, Pt −0.58. That splits what two elements cause together equally between them, and would add up to the first part if second order were exact. Here the shares add up to +0.01, which is far from it, so they are at best a rough guide to which element causes the anisotropy.", "Orbital moments are means over a site's atoms, projected on orthogonalised (Löwdin) atomic orbitals, in second variation, and positive where parallel to the atom's spin.", "The anisotropy field 2|K|/M would be 16.9 T and the hardness 7.38, but no field, magnetic hardness or energy product is given as a value where μ₀M is under 0.2 T.", "The dipolar part is summed over the spin density of the run without spin–orbit coupling. It leaves out each atom's field on itself, taking an atom to be all the points that lie nearest to it.", "In its projected form, r²SCAN sees the spin density only along the direction that is being tested, so a tilt of the spins away from that direction has no exchange field.", "By the DFT code's own check, second variation's spin–orbit part may be off even in sign, through terms of higher order in the coupling or too coarse a k-mesh.", "The finest k-mesh has 10,125 points. The directions' energies are summed on it by tetrahedra, which have no smearing but converge more slowly with the k-mesh. The density, the spin and orbital moments and the elements' shares have a Gaussian smearing of 0.1 eV. The PAW data and the cutoff, of 627 eV, are the defaults of the DFT code.", "The remaining notes are on the crystal's structure and ground state.", "The magnetic order is undecided, since the lowest states are too close to rank with confidence."]}, "run_times": {"this_property": ["r²SCAN single point (8 atoms, 375 k-points, spin-polarised): 47 s on 8 vCPUs (Intel Xeon).", "NumPy and SciPy, dipolar sum over the spin density: 3 s on 8 vCPUs (Intel Xeon).", "r²SCAN single point with force-theorem magnetic anisotropy, continued from the converged state, 2 runs (8 atoms, 375 k-points, spin-polarised): 5.1 min (3,000-point k-mesh for the non-self-consistent bands) and 17 min (10,125-point k-mesh for the non-self-consistent bands) on 8 vCPUs (Intel Xeon).", "Together these used 3.1 vCPU-hours."]}}